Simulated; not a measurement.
{"formula": "Ca2RhIr3Ge4", "space_group": "P-4m2", "property": "Mössbauer parameters", "of": {"nucleus": "193Ir"}, "method": {"name": "r²SCAN", "program": "dft", "known_error": "These runs use's own PAW data, which differ from the ground state's."}, "notes": ["Spin–orbit coupling is left out, which can move the gradients at and beside Ir. In our tests it moved some heavy elements' by next to nothing, and Bi's in Bi₂Se₃ by over half."], "structure": {"cell": {"a": 4.21, "c": 10.124}, "sites": [["Ca", "2g", 0, 0.5, 0.2494], ["Rh", "1a", 0, 0, 0], ["Ir", "1b", 0.5, 0.5, 0], ["Ir", "2g", 0, 0.5, 0.6294], ["Ge", "1c", 0.5, 0.5, 0.5], ["Ge", "1d", 0, 0, 0.5], ["Ge", "2g", 0, 0.5, 0.8724]], "relaxed_in": "r²SCAN", "starting_structure": "a calculated one from the Alexandria database"}, "values": {"sites": {"Ir1": {"isomer_shift_mm_per_s": -0.28, "quadrupole_splitting_mm_per_s": 2.32, "Vzz_1e21_V_per_m2": 15.1, "asymmetry": 0, "Vzz_axis": "along c"}, "Ir2": {"isomer_shift_mm_per_s": 0.92, "quadrupole_splitting_mm_per_s": -1.85, "Vzz_1e21_V_per_m2": -12.0, "asymmetry": 0.01, "Vzz_axis": "along c (towards a neighbouring Ge)"}}, "mean_isomer_shift_mm_per_s": 0.52}, "ground_state": {"method": "r²SCAN", "program": "dft", "energy_above_hull_meV_per_atom": 44, "magnetic_order": "none"}, "notes_on_the_results": {"notes": ["The parameters are for atoms at rest. Velocities are for the γ ray of 73 keV. The splitting has the sign of eQVzz, for the ground level's tabulated quadrupole moment Q of +751 mb (Stone, IAEA, INDC(NDS)-0833, 2021). A site's number counts its element's sites in the structure's order.", "By Löwdin's projections in the DFT code, Ir1's d orbitals hold 8.13 electrons, and dxy + dx²−y² − (dxz + dyz)/2 − dz² is −0.22, with z along the axis of Vzz; Ir2's d orbitals hold 8.18 electrons, and dxy + dx²−y² − (dxz + dyz)/2 − dz² is +0.01, with z along the axis of Vzz. These counts move charge from anions to cations, so they compare only between sites with like neighbours, and to about 0.03 electron. A positive imbalance makes Vzz more positive, but uneven p orbitals, which aren't counted, often outweigh it.", "The isomer shift is against Ir metal, from the density at the nucleus by a straight line that is fitted to the measured shifts of 7 sites. So few sites make the known error itself unsure, and five of them are complex ions, which we calculated in salts of our own choice."]}, "run_times": {"this_property": ["r²SCAN single point with electric field gradients (10 atoms, 2,250 k-points): 92 s on 4 vCPUs (Intel Xeon).", "r²SCAN single point with electric field gradients on a coarser k-mesh as a check (10 atoms, 1,024 k-points): 67 s on 4 vCPUs (Intel Xeon).", "r²SCAN single point (10 atoms, 486 k-points): 34 s on 4 vCPUs (AMD EPYC).", "Together these used 13 vCPU-minutes."]}}